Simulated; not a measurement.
{"formula": "NaPtPaS3", "space_group": "Cmcm", "property": "electric field gradients and quadrupole couplings", "method": {"name": "r²SCAN", "program": "dft", "known_error": "In our tests on 74 crystals, 83 quadrupole couplings of various elements lay typically 10% from the measured ones, and within 25% four times in five, though small ones can be far off."}, "notes": ["The gradients are for atoms at rest. Vzz is the tensor's principal value of largest size. A coupling is the size of eQVzz/h, for the isotope's tabulated quadrupole moment Q (Stone, IAEA, INDC(NDS)-0833, 2021). A site's number counts its element's sites in the structure's order.", "Spin–orbit coupling is left out, which can move the gradients at and beside Pt and Pa. In our tests it moved some heavy elements' by next to nothing, and Bi's in Bi₂Se₃ by over half.", "The remaining notes are on the crystal's structure and ground state.", "Few compounds of Pa have been made, so a missing competing phase is likelier than usual.", "The ground state's two gaps alone don't show whether spin–orbit coupling has inverted the bands.", "With spin–orbit coupling a gap in r²SCAN is usually too narrow, unless the bands are inverted, so it needn't be nearer the real one than the gap without."], "values": {"sites": {"Na": {"Vzz_1e21_V_per_m2": 0.27, "asymmetry": 0.03, "Vzz_axis": "along c", "isotope": "23Na", "quadrupole_coupling_size_MHz": 0.667, "highest_NQR_line_MHz": 0.334}, "Pt": {"Vzz_1e21_V_per_m2": null}, "Pa": {"Vzz_1e21_V_per_m2": null}, "S1": {"Vzz_1e21_V_per_m2": 7.1, "asymmetry": 0.71, "isotope": "33S", "quadrupole_coupling_size_MHz": 11.9, "highest_NQR_line_MHz": 6.44}, "S2": {"Vzz_1e21_V_per_m2": 8.14, "asymmetry": 0.11, "isotope": "33S", "quadrupole_coupling_size_MHz": 13.7, "highest_NQR_line_MHz": 6.84}}}, "structure": {"cell": {"a": 3.927, "b": 13.065, "c": 10.081}, "sites": [["Na", "4c", 0, 0.2443, 0.25], ["Pt", "4c", 0, 0.5293, 0.25], ["Pa", "4a", 0, 0, 0], ["S", "4c", 0, 0.918, 0.25], ["S", "8f", 0, 0.3634, 0.5573]], "relaxed_in": "r²SCAN", "starting_structure": "a calculated one from the Alexandria database"}, "ground_state": {"method": "r²SCAN", "program": "dft", "energy_above_hull_meV_per_atom": 71, "magnetic_order": "none"}, "notes_on_the_results": {"notes": ["In 10²¹ V/m², Vzz comes out as +5.69 (asymmetry 0.69) at Pt. That isn't given as a value, since it's what is left of large parts that cancel, on which our codes have disagreed.", "In 10²¹ V/m², Vzz comes out as +20.4 (asymmetry 0.49) at Pa. That isn't given as a value, since the f shell may be partly filled, and this calculation can't be relied on for which of its orbitals are filled.", "The remaining notes are on the crystal's structure and ground state.", "At its size, the gap in r²SCAN is typically 20 to 40% too narrow, by our tests, and can be under half the real one."]}, "run_times": {"this_property": ["r²SCAN single point with electric field gradients (12 atoms, 180 k-points): 55 s on 4 vCPUs (Intel Xeon)."]}}